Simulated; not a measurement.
{"material": "amorphous SiO₂/largely crystalline HfO₂ with an oxide layer of Th", "family": "dipole layers between amorphous silica and largely crystalline hafnia", "design": {"dopant": "Th", "codopant": null, "share": 50}, "added_cations_1e14_per_cm2": {"Th": 7.26}, "method": "Learned potentials made this structure. NEP89 quenched the two films, and PET-MAD relaxed them, and then, with every mass set to 25 u, melted the middle of the stack at 5000 K, held it at 3200 K for 4.5 ps, cooled it to 1400 K in 9 ps and then to 100 K, and relaxed it. r²SCAN at 500 eV (PAW, Γ point, dipole correction) then relaxed it for up to 12 steps, towards 0.12 eV/Å. Atoms tagged 0 stayed where the potentials put them, and those tagged 2 moved as one body. The undoped stacks' and crystalline oxides' values were calculated beforehand in the DFT code, with the same PAW files. A threshold shift is the vacuum step of a blank, which is the same stack with a layer of HfO₂, less this stack's.", "check_against_measurements": "This method missed its check: for six elements, differences between mean shifts were 0.32 V off, where 0.25 was allowed and predicting no change gives 0.44. That supports a large change's direction, and not its size. The other quantities are unchecked. No measured shift was compared for Th.", "limits": "There is no silicon channel, gate metal or fixed charge, and the layer was put at the interface by hand. The potentials have no explicit long-range electrostatics. PET-MAD's energies favour large dipoles more than r²SCAN's do, so it probably exaggerates differences between layers. The slab's free faces can set its gap. The melt's height is fixed by an assumed volume for each oxide, which the added thickness mostly repeats.", "note": "This is one small glass. Its step scatters from glass to glass by 0.6 to 1.2 V, depending on the layer, so only the mean of many is a prediction. A state's shares are as the DFT code divides it among the atoms, and another division would give other shares.", "zero_of_the_shifts": "The blank only adds HfO₂ to HfO₂, which should shift nothing, yet its vacuum step lies 0.26 ± 0.05 V from that of the stack with no layer, for an unknown cause. So the zero of these shifts is unsure by about that much, and those from the blank were mostly more negative than the measured ones.", "threshold_shift_of_all_cells_V": {"mean": -0.469, "standard_error": 0.066, "cells": 127, "mean_from_the_stack_with_no_layer": -0.197}, "r2SCAN": {"vacuum_step_hafnia_less_silica_eV": -2.054, "slab_gap_eV": 4.019, "highest_filled_state_shares": {"O": 0.91, "Si": 0.01, "Hf": 0.01, "Th": 0.06}, "lowest_empty_state_shares": {"O": 0.42, "Si": 0.0, "Hf": 0.57, "Th": 0.01}, "threshold_shift_V": 0.462, "largest_force_left_eV_per_angstrom": 0.765, "dopants": {"Th": {"effective_coordination_number": 6.25, "oxygen_bond_angstrom": 2.362, "share_of_its_oxygens_on_Si": 0.31, "share_of_its_oxygens_on_Hf": 0.64}}, "Si_O_Si_bridges": 43, "oxygens_on_one_Si": 10, "O_O_bonds": 0}, "structure_from_the_learned_potentials": {"cell_angstrom": [10.5, 10.5, 30.0], "elements": "O O O Si O Si O Si O O O Si Si O Si O Si O O Si O O O Si Si O O O Si Si O Si O Si O Si O Si O Si O O Si O Si O O O O Si O O O O O O O O O O Si O Si O Si O O O O O Si O O O O O Hf O Hf Hf Hf Hf O O O O Hf O O Hf O O Hf O O Hf O O Hf O O O Hf O O O O Hf O Hf Hf O O O Hf O Hf O Hf O Hf O O Hf O O O O O O O O O O Hf Hf O Hf O Hf O O Hf O O O O O O O Th O O Th Th Th O O Th O O O O Th O Th O Th", "tags": "000101100101110000010110110111000110101010011011010010101100001101010001111121112211212122222212221121112121221222111212111222212112112122122112111111111111111111111111", "positions_angstrom": [[5.747, 2.725, 7.816], [1.735, 3.892, 5.848], [0.318, 4.396, 7.994], [6.143, 3.209, 9.307], [6.294, 5.914, 7.677], [4.73, 4.687, 11.442], [1.743, 4.363, 10.098], [0.259, 4.372, 6.367], [9.318, 0.576, 5.586], [8.567, 5.245, 13.047], [5.131, 6.697, 5.581], [0.281, 9.249, 12.221], [0.462, 5.103, 9.438], [9.432, 2.907, 12.235], [8.843, 1.992, 6.246], [10.344, 5.91, 5.964], [7.461, 5.685, 8.778], [9.013, 8.357, 6.226], [1.593, 8.544, 7.95], [8.356, 0.076, 16.223], [6.5, 4.325, 5.626], [5.431, 8.652, 10.13], [1.405, 2.334, 11.665], [5.953, 2.95, 6.227], [1.385, 8.157, 9.524], [6.694, 7.938, 12.303], [3.918, 0.04, 8.813], [9.687, 4.92, 10.471], [9.662, 4.554, 12.086], [4.142, 8.917, 9.187], [9.634, 3.344, 5.756], [9.035, 6.769, 6.428], [1.346, 0.962, 8.618], [1.819, 3.92, 11.648], [5.84, 3.861, 12.339], [6.416, 5.857, 6.047], [0.424, 8.933, 10.61], [2.049, 9.017, 6.468], [6.333, 2.058, 10.448], [10.226, 0.905, 8.649], [7.112, 6.554, 10.088], [4.352, 7.884, 7.919], [3.193, 3.701, 6.576], [0.832, 6.661, 9.418], [6.022, 7.386, 10.965], [0.735, 9.336, 5.61], [2.889, 8.379, 10.083], [4.892, 6.286, 11.45], [9.304, 1.963, 7.815], [5.93, 2.169, 12.044], [8.743, 6.346, 8.001], [9.842, 10.011, 7.923], [5.263, 3.012, 15.505], [4.4, 3.028, 5.663], [4.511, 1.548, 12.464], [3.531, 5.275, 7.057], [4.944, 4.157, 9.915], [4.629, 1.563, 18.422], [7.236, 1.981, 5.911], [2.794, 10.474, 6.575], [9.833, 9.723, 6.322], [7.792, 6.409, 5.473], [10.386, 1.701, 11.636], [10.376, 0.329, 12.476], [3.943, 6.858, 6.683], [9.85, 1.26, 10.174], [7.516, 4.09, 9.096], [9.664, 8.402, 13.089], [2.828, 7.73, 5.87], [3.059, 2.506, 7.698], [2.815, 0.906, 7.928], [7.45, 9.647, 15.205], [9.38, 0.143, 20.82], [0.733, 4.782, 12.511], [0.779, 1.62, 18.877], [5.7, 7.635, 15.752], [0.584, 5.466, 24.097], [0.436, 4.035, 17.949], [2.445, 6.573, 17.377], [0.772, 0.44, 20.471], [2.335, 8.13, 22.992], [7.583, 5.466, 24.097], [9.238, 7.77, 20.814], [2.497, 8.422, 16.804], [7.584, 6.719, 22.513], [0.786, 9.238, 19.466], [9.333, 8.13, 22.995], [5.978, 2.684, 20.87], [7.581, 3.995, 22.709], [5.83, 2.879, 22.999], [0.582, 9.245, 22.709], [9.332, 4.318, 24.524], [7.584, 0.214, 24.103], [7.581, 1.468, 22.521], [0.694, 6.733, 18.423], [0.583, 0.213, 24.103], [5.838, 9.567, 24.524], [2.333, 4.316, 24.527], [0.705, 3.632, 19.893], [2.183, 2.556, 20.906], [7.586, 9.247, 22.706], [2.904, 0.14, 20.067], [7.439, 6.876, 20.257], [4.655, 9.301, 18.269], [5.828, 1.511, 24.475], [5.91, 8.115, 20.878], [2.331, 6.759, 24.465], [5.985, 6.105, 17.09], [5.833, 6.762, 24.467], [4.082, 5.466, 24.095], [4.525, 3.313, 17.395], [4.08, 3.993, 22.707], [9.331, 9.565, 24.527], [9.335, 1.509, 24.475], [5.827, 9.405, 16.611], [7.88, 2.174, 18.892], [4.204, 8.964, 20.192], [2.33, 1.506, 24.478], [0.675, 7.403, 20.277], [5.83, 4.321, 24.521], [4.138, 1.861, 20.36], [6.33, 4.26, 18.006], [6.046, 5.393, 20.519], [2.331, 2.876, 23.002], [0.583, 6.718, 22.512], [4.083, 6.719, 22.512], [2.336, 9.564, 24.522], [2.785, 2.421, 16.778], [9.335, 6.76, 24.469], [3.873, 6.909, 19.119], [2.495, 8.041, 20.972], [0.583, 1.466, 22.52], [1.812, 0.267, 15.566], [9.304, 7.541, 15.749], [9.331, 2.878, 23.001], [3.908, 5.536, 20.5], [4.08, 1.467, 22.52], [5.836, 8.13, 22.993], [4.49, 0.127, 15.88], [4.085, 0.214, 24.102], [4.088, 9.246, 22.709], [3.911, 3.856, 19.436], [7.419, 3.807, 19.812], [0.583, 3.993, 22.71], [8.579, 5.428, 19.316], [7.329, 5.544, 15.716], [1.164, 6.292, 15.908], [1.491, 2.678, 14.492], [9.931, 10.248, 16.311], [4.044, 5.347, 16.914], [7.787, 7.488, 14.098], [7.457, 10.27, 17.59], [3.324, 4.229, 12.143], [2.816, 0.153, 17.595], [9.591, 5.688, 17.003], [7.461, 0.413, 20.025], [8.367, 1.653, 15.815], [9.516, 3.956, 15.574], [7.486, 3.381, 14.561], [6.926, 7.335, 18.324], [1.777, 5.352, 20.398], [7.053, 1.773, 13.11], [9.438, 3.3, 20.787], [0.333, 2.249, 16.263], [1.596, 8.977, 13.12], [3.417, 1.731, 14.42], [5.335, 0.12, 20.63], [0.789, 8.609, 15.17]]}, "structure_after_r2SCAN": {"cell_angstrom": [10.5, 10.5, 30.0], "elements": "O O O Si O Si O Si O O O Si Si O Si O Si O O Si O O O Si Si O O O Si Si O Si O Si O Si O Si O Si O O Si O Si O O O O Si O O O O O O O O O O Si O Si O Si O O O O O Si O O O O O Hf O Hf Hf Hf Hf O O O O Hf O O Hf O O Hf O O Hf O O Hf O O O Hf O O O O Hf O Hf Hf O O O Hf O Hf O Hf O Hf O O Hf O O O O O O O O O O Hf Hf O Hf O Hf O O Hf O O O O O O O Th O O Th Th Th O O Th O O O O Th O Th O Th", "tags": "000101100101110000010110110111000110101010011011010010101100001101010001111121112211212122222212221121112121221222111212111222212112112122122112111111111111111111111111", "positions_angstrom": [[5.747, 2.725, 7.816], [1.735, 3.892, 5.848], [0.318, 4.396, 7.994], [6.198, 3.172, 9.277], [6.294, 5.914, 7.677], [4.891, 4.564, 11.462], [1.937, 4.348, 10.041], [0.259, 4.372, 6.367], [9.318, 0.576, 5.586], [8.796, 5.119, 12.939], [5.131, 6.697, 5.581], [0.534, 9.216, 12.16], [0.61, 5.05, 9.424], [9.634, 2.801, 12.276], [8.843, 1.992, 6.246], [10.344, 5.91, 5.964], [7.461, 5.685, 8.778], [9.013, 8.357, 6.226], [1.593, 8.544, 7.95], [8.899, -0.27, 16.065], [6.5, 4.325, 5.626], [5.451, 8.582, 10.167], [1.529, 2.236, 11.475], [5.953, 2.95, 6.227], [1.448, 8.12, 9.501], [6.827, 7.875, 12.334], [3.918, 0.04, 8.813], [9.848, 4.765, 10.434], [9.893, 4.421, 12.024], [4.186, 8.91, 9.201], [9.634, 3.344, 5.756], [9.035, 6.769, 6.428], [1.346, 0.962, 8.618], [2.017, 3.794, 11.562], [6.035, 3.686, 12.263], [6.416, 5.857, 6.047], [0.508, 8.943, 10.55], [2.049, 9.017, 6.468], [6.522, 1.957, 10.282], [10.226, 0.905, 8.649], [7.164, 6.541, 10.098], [4.352, 7.884, 7.919], [3.193, 3.701, 6.576], [0.895, 6.624, 9.425], [6.089, 7.342, 11.026], [0.735, 9.336, 5.61], [2.94, 8.329, 10.072], [5.024, 6.17, 11.532], [9.304, 1.963, 7.815], [6.181, 2.006, 11.879], [8.743, 6.346, 8.001], [9.842, 10.011, 7.923], [5.718, 2.471, 15.18], [4.4, 3.028, 5.663], [4.786, 1.3, 12.196], [3.531, 5.275, 7.057], [5.004, 4.077, 9.92], [5.248, 1.046, 18.036], [7.236, 1.981, 5.911], [2.794, 10.474, 6.575], [9.833, 9.723, 6.322], [7.792, 6.409, 5.473], [10.526, 1.597, 11.593], [10.535, 0.249, 12.461], [3.943, 6.858, 6.683], [9.853, 1.206, 10.18], [7.516, 4.09, 9.096], [10.066, 8.226, 13.029], [2.828, 7.73, 5.87], [3.059, 2.506, 7.698], [2.815, 0.906, 7.928], [8.002, 9.354, 15.006], [10.488, -0.734, 20.526], [0.949, 4.656, 12.453], [1.799, 1.039, 18.608], [6.261, 7.356, 15.686], [1.735, 4.812, 23.824], [1.184, 3.577, 17.679], [2.926, 5.998, 16.887], [1.795, -0.042, 20.305], [3.486, 7.477, 22.72], [8.734, 4.813, 23.824], [10.367, 7.047, 20.555], [3.048, 7.882, 16.469], [8.735, 6.066, 22.241], [2.007, 8.709, 19.192], [10.484, 7.476, 22.723], [7.058, 2.041, 20.562], [8.732, 3.342, 22.437], [6.981, 2.226, 22.727], [1.733, 8.592, 22.437], [10.482, 3.665, 24.252], [8.735, -0.439, 23.83], [8.732, 0.815, 22.249], [1.338, 6.262, 18.123], [1.734, -0.44, 23.831], [6.989, 8.914, 24.252], [3.484, 3.663, 24.254], [1.704, 3.025, 19.538], [3.261, 2.025, 20.605], [8.737, 8.594, 22.433], [3.914, -0.448, 20.024], [8.516, 6.225, 20.061], [5.293, 8.786, 17.953], [6.979, 0.858, 24.203], [7.011, 7.538, 20.601], [3.482, 6.106, 24.192], [6.474, 5.81, 16.954], [6.984, 6.108, 24.194], [5.233, 4.813, 23.823], [5.018, 2.819, 16.999], [5.23, 3.34, 22.434], [10.482, 8.912, 24.255], [10.486, 0.856, 24.203], [6.386, 9.203, 16.325], [8.908, 1.837, 18.508], [5.305, 8.439, 19.884], [3.481, 0.853, 24.205], [1.766, 6.856, 19.956], [6.981, 3.667, 24.249], [5.154, 1.268, 20.028], [6.992, 3.783, 17.379], [6.981, 4.863, 20.336], [3.482, 2.223, 22.729], [1.734, 6.065, 22.239], [5.234, 6.066, 22.239], [3.486, 8.911, 24.25], [3.312, 1.979, 16.478], [10.486, 6.106, 24.196], [5.194, 6.294, 18.677], [3.717, 7.245, 20.648], [1.734, 0.813, 22.247], [2.258, -0.188, 15.488], [9.812, 7.15, 15.555], [10.482, 2.225, 22.728], [4.879, 5.111, 20.192], [5.231, 0.814, 22.247], [6.987, 7.477, 22.72], [4.919, -0.333, 15.539], [5.236, -0.44, 23.83], [5.238, 8.593, 22.436], [5.053, 3.342, 19.208], [7.811, 3.357, 19.11], [1.734, 3.34, 22.437], [9.409, 4.574, 19.224], [7.714, 5.261, 15.413], [1.642, 5.829, 15.514], [1.855, 2.206, 14.25], [10.444, 9.856, 16.241], [4.58, 4.83, 16.579], [8.156, 7.176, 13.948], [8.011, 9.951, 17.433], [3.496, 4.053, 12.132], [3.367, -0.447, 17.42], [10.048, 5.311, 16.819], [8.639, 0.167, 19.874], [8.89, 1.267, 15.564], [9.927, 3.59, 15.489], [7.879, 3.053, 14.445], [8.054, 6.483, 18.055], [2.762, 4.841, 19.89], [7.359, 1.574, 12.863], [10.795, 2.175, 20.603], [0.838, 1.861, 16.088], [1.936, 9.018, 12.942], [3.75, 1.165, 14.141], [6.452, -0.422, 20.115], [1.221, 8.261, 14.946]]}, "run_times": ["melt and quench of 2 cells with the learned potential PET-MAD, 64 runs (168 atoms): 2,776 to 5,001 s each on 4 vCPUs (AMD EPYC, Intel Xeon).", "r²SCAN relaxation, 127 runs (168 atoms): 162 to 802 s each on 16 vCPUs (AMD EPYC, Intel Xeon).", "HSE06 single point, 4 runs (168 atoms): 509 to 933 s each on 16 vCPUs (AMD EPYC, Intel Xeon)."]}